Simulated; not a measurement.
{"formula": "Sc2Mn4Al3C3", "space_group": "C2/c", "property": "orbital make-up of the electronic states", "method": {"name": "r²SCAN, with Löwdin's projections of the states", "program": "our DFT code", "known_error": "In our tests on 61 crystals, our DFT code and VASP agreed within 0.05 eV on a centre and 1 point on a share nine times in ten, but another choice of orbitals often changes a share by 10 to 60% of itself, and typically moves a centre by 0.1 eV, or by 0.3 for an early metal's d and 0.7 for a metal's p."}, "notes": ["Our DFT code projects the states on free atoms' orbitals, made orthogonal by Löwdin's method, and our own script averages over energy, so counts and shares are approximate.", "A shell's centre is the mean energy of the middle 80% of its filled states, over all its element's atoms, and its marks are the means around their 10% and 90% points. Its count includes its share of the bonds, so a formally empty shell has one too.", "Energies are from the Fermi level, and states are counted down to −12 eV, or −17 for Sc 3d, Al 3p and C 2p. A shell may have gaps between its marks, so its centre is a mean and needn't be a level. Weight in a distant band can pull a mark far out, and the centre too.", "Densities of states are of both spins, and are converged to about 5%, except beside narrow peaks and in dips. Those at the Fermi level are averaged over about 0.1 eV, so beside a steep edge they take in its tail.", "The rest of the states lies in shells that aren't named, such as most elements' outer s, or in no orbital, as between the atoms. Most metals' empty p shells aren't projected on, so their neighbours' counts and shares take in part of that weight.", "The d shell of Sc is wide enough to take in part of the neighbours' states, so its weight in the filled states and at the Fermi level can be too high.", "The remaining notes are on the crystal's structure and ground state.", "r²SCAN can give a metal moments that are too large, or that the real one lacks, and can choose the wrong order."], "caution": "The crystal's structure or ground state is in some doubt; see the notes after the results.", "values": {"filled_shells": {"Sc 3d": {"electrons_per_atom": 1.9, "centre_eV": -2.62, "lower_mark_eV": null, "upper_mark_eV": -0.4}, "Mn 3d": {"electrons_per_atom": 5.7, "centre_eV": -2.78, "lower_mark_eV": -5.3, "upper_mark_eV": -0.7}, "Al 3p": {"electrons_per_atom": 2.5, "centre_eV": -3.51, "lower_mark_eV": -7.4, "upper_mark_eV": -1.0}, "C 2p": {"electrons_per_atom": 3.4, "centre_eV": -4.37, "lower_mark_eV": -6.0, "upper_mark_eV": -1.7}}, "states_at_the_fermi_level_per_eV_per_atom": 0.37, "mean_states_per_eV_per_atom_in_ranges_from_the_fermi_level": {"−1.5 to 0 eV": 0.51, "−0.3 to 0 eV": 0.45, "0 to 0.3 eV": 0.47, "0 to 1.5 eV": 0.54}, "shares_at_the_fermi_level_percent": {"Mn 3d": 56, "Sc 3d": 19, "Al 3p": 10, "C 2p": 8, "the rest": 7}, "states_at_the_fermi_level_per_eV_per_atom_of_its_element": {"Sc 3d": 0.43, "Mn 3d": 0.62, "Al 3p": 0.14, "C 2p": 0.12}}, "structure": {"cell": {"a": 9.027, "b": 5.217, "c": 13.11, "beta": 103.46}, "sites": [["Sc", "8f", 0.0428, 0.0813, 0.8871], ["Mn", "8f", 0.1083, 0.4072, 0.075], ["Mn", "8f", 0.2298, 0.4209, 0.425], ["Al", "4e", 0, 0.4266, 0.25], ["Al", "8f", 0.2443, 0.1591, 0.2504], ["C", "4c", 0.25, 0.25, 0], ["C", "8f", 0.0882, 0.2648, 0.4998]], "relaxed_in": "r²SCAN", "starting_structure": "a calculated one from the Open Quantum Materials Database"}, "ground_state": {"method": "r²SCAN", "program": "our DFT code", "energy_above_hull_meV_per_atom": 11, "magnetic_order": "ferrimagnetic", "kind_of_order_is_decided_in_this_method": false}, "notes_on_the_results": {"notes": ["Part of Sc 3d lies far down, among the s bands, which pull its lower mark down to −7.8 eV, so that isn't given as a value.", "Within 1.5 eV of the Fermi level the density of states, per eV and atom and averaged over about 0.1 eV, is highest (0.68) at the lower end of that range. Within 1.5 eV of the Fermi level it is lowest (0.37) at the Fermi level.", "The remaining notes are on the crystal's structure and ground state.", "The magnetic order is undecided, since the runs disagree on how the lowest states rank.", "In its magnetic order, a distortion shifts atoms by up to 0.05 Å, which is averaged out in the structure that is given."]}, "run_times": {"this_property": ["Our DFT code, r²SCAN single point with density of states (24 atoms, 8×8×8 k-mesh, 15×15×15 k-mesh for the density of states, spin-polarised): 19 min on 16 vCPUs (AMD EPYC)."]}}